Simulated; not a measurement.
{"formula": "RbNpAu2Sb2", "space_group": "P-3m1", "property": "band gap", "method": {"name": "HSE06, without phonons or spin–orbit coupling", "program": "dft", "known_error": "In our tests HSE06 closed several narrow gaps, of up to 0.3 eV, and an optical one of 0.75 eV. A zero can also be false where the real crystal has a lower symmetry."}, "notes": ["The remaining notes are on the crystal's structure and ground state.", "A partly filled 5f shell has several states in r²SCAN, and a calculation can end in one that is up to 0.1 eV per atom above the lowest, with another gap and another ranking of the magnetic orders. In our tests, r²SCAN's volumes for metals with moments on uranium, plutonium or americium ran from 6% too small to 15% too large.", "The ground state's moments on neptunium are the spins alone, without the orbital moments that spin–orbit coupling brings. The real moments on neptunium, and their order, may be quite different, and in many such metals they vanish.", "DFT can miss strong correlation in the 5f bands of neptunium, so the real states at the Fermi level may be quite different.", "r²SCAN+rVV10 can give a metal moments that are too large, or that the real one lacks, and can choose the wrong order."], "caution": "Some of these results are doubtful; see the notes after them.", "structure": {"cell": {"a": 4.659, "c": 9.333}, "sites": [["Rb", "1a", 0, 0, 0], ["Np", "1b", 0, 0, 0.5], ["Au", "2d", "1/3", "2/3", 0.3133], ["Sb", "2d", "1/3", "2/3", 0.7224]], "relaxed_in": "r²SCAN+rVV10", "starting_structure": "a calculated one from the Alexandria database"}, "values": {"band_gap_eV": 0.0}, "ground_state": {"method": "r²SCAN+rVV10", "program": "dft", "energy_above_hull_meV_per_atom": 0, "band_gap_eV": 0.0, "band_gap_with_spin_orbit_eV": 0.0, "magnetic_order": "ferromagnetic", "kind_of_order_is_decided_in_this_method": false}, "notes_on_the_results": {"notes": ["Neither spin has a gap at the Fermi level in HSE06.", "HSE06's state is the lower of two that were found with the d or f orbitals filled differently, by 2 meV per atom.", "The remaining notes are on the crystal's structure and ground state.", "The magnetic order is undecided, since the lowest states are too close to rank with confidence."]}, "run_times": {"this_property": ["HSE06 single point with band energies, 2 runs (6 atoms, 108 k-points, bands at 3 k-points, spin-polarised): 2.2 to 5.0 min each on 16 vCPUs (Intel Xeon).", "PBEsol+U single point, 3 runs (6 atoms, 36 k-points, spin-polarised): 10 to 11 s each on 4 vCPUs (Intel Xeon), summing to 32 s.", "PBEsol+U search for the lowest filling of the orbitals (6 atoms, 36 k-points, spin-polarised, light settings): 33 s on 4 vCPUs (Intel Xeon).", "Together these used 2.0 vCPU-hours."]}}